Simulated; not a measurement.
{"formula": "Sr2Ir4InSb3", "space_group": "P-4m2", "property": "Mössbauer parameters", "of": {"nucleus": "121Sb"}, "method": {"name": "r²SCAN", "program": "dft", "known_error": "In our tests its isomer shifts missed 16 measured ones by 0.5 mm/s on average, and its quadrupole couplings missed 83 measured ones of various elements, three of them Sb's, by 10% in the median."}, "notes": ["The parameters are for atoms at rest. Velocities are for the γ ray of 37.13 keV. The coupling is eQVzz, for the ground level's tabulated quadrupole moment Q of −543 mb (Stone, IAEA, INDC(NDS)-0833, 2021). A site's number counts its element's sites in the structure's order.", "The isomer shift is against InSb, from the density at the nucleus by a straight line that is fitted to the measured shifts of 16 sites. In our tests that line put InSb itself at +0.47 mm/s, and not at zero. How well it ranks similar crystals hasn't been tested.", "Spin–orbit coupling is left out, which can move the gradients at and beside Ir, In and Sb. In our tests it moved some heavy elements' by next to nothing, and Bi's in Bi₂Se₃ by over half."], "values": {"sites": {"Sb1": {"isomer_shift_mm_per_s": 2.0, "quadrupole_coupling_mm_per_s": 2.93, "Vzz_1e21_V_per_m2": -6.69, "asymmetry": 0, "Vzz_axis": "along c"}, "Sb2": {"isomer_shift_mm_per_s": 2.39, "quadrupole_coupling_mm_per_s": 3.73, "Vzz_1e21_V_per_m2": -8.51, "asymmetry": 0.29, "Vzz_axis": "along c (towards a neighbouring Ir)"}}, "mean_isomer_shift_mm_per_s": 2.26}, "structure": {"cell": {"a": 4.455, "c": 11.033}, "sites": [["Sr", "2g", 0, 0.5, 0.2504], ["Ir", "1a", 0, 0, 0], ["Ir", "1b", 0.5, 0.5, 0], ["Ir", "2g", 0, 0.5, 0.6342], ["In", "1c", 0.5, 0.5, 0.5], ["Sb", "1d", 0, 0, 0.5], ["Sb", "2g", 0, 0.5, 0.8677]], "relaxed_in": "r²SCAN", "starting_structure": "a calculated one from the Alexandria database"}, "ground_state": {"method": "r²SCAN", "program": "dft", "energy_above_hull_meV_per_atom": 27, "magnetic_order": "none"}, "notes_on_the_results": {"notes": ["By Löwdin's projections, Sb1's valence shell holds 1.43 s and 3.30 p electrons, of which the p orbital along the axis of Vzz holds 1.17 electrons, and the two across it 1.06 each on average; Sb2's valence shell holds 1.47 s and 3.36 p electrons, of which the p orbital along the axis of Vzz holds 1.13 electrons, and the two across it 1.11 each on average. These counts move charge from anions to cations, so they compare only between sites with like neighbours, and to about 0.03 electron. In our tests an imbalance of under 0.2 electron followed the gradient poorly. In a few test crystals an s electron was worth about −19 mm/s of shift, and a p electron +1."]}, "run_times": {"this_property": ["r²SCAN single point with electric field gradients (10 atoms, 1,800 k-points): 39 s on 16 vCPUs (AMD EPYC).", "r²SCAN single point with electric field gradients (10 atoms, 784 k-points): 53 s on 4 vCPUs (AMD EPYC).", "r²SCAN single point (10 atoms, 384 k-points): 46 s on 4 vCPUs (AMD EPYC).", "Together these used 17 vCPU-minutes."]}}